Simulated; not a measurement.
{"fragment": "C2H2", "formula": "C2H2", "covered_by": "C*, 4 in the cell, or 4.0 a nm²", "face": "Rh(111)", "about": "Part of a network of reactions for the thermal atomic layer deposition of Rh on itself. The slab was cut from the crystal at rev-vdW-DF2's lattice (a = 3.811 Å), and is 6.6 Å thick, with its lowest 50% of atoms held. In rev-vdW-DF2's tests of this slab with Cl, CO and an adatom, a finer k-mesh than the energies' moved an energy of adsorption by up to 0.01 eV (0.6%), a wider cell (where the site was the same) by 0.04 eV (2.1%), and more held layers by 0.06 eV (3.0%), where the percentages are of those energies' mean size. The clean slab has no moment in rev-vdW-DF2, but r²SCAN+rVV10 has a magnetic state that is 3 meV an atom lower, which isn't used.", "method": "Plane-wave PAW DFT in our DFT code. rev-vdW-DF2 made the structures and vibrations, from starts that learned potentials proposed, and r²SCAN+rVV10, optB88-vdW and RPBE are single points on those structures. optB88-vdW is close kin to rev-vdW-DF2, so their agreement shows little. RPBE has no dispersion, so it binds large fragments too weakly, to the slab and to each other. A star marks what is adsorbed. Energies are electronic, with no zero-point energy unless they say so. PET-MAD ran with D3 dispersion. The slab is Rh64, with its lowest 32 atoms held, in a cell of 1.01 nm² by 22.5 Å, with a dipole correction. Its k-mesh is 2×2 shifted for structures and 3×3 shifted for energies, which are extrapolated from a Gaussian smearing of 0.2 eV. Each energy had a search for lower electronic states. rev-vdW-DF2's also tested for a magnet, and the other methods have spin only where it found one. In a bond or a structure the slab's atoms are marked (s) and the layer's (l), and z is from the slab's highest atom under the layer alone. Atoms count as bonded within 1.22 times the sum of their covalent radii plus 0.1 Å, and hollows of different stacking aren't told apart. Wavenumbers are with the slab held still, so by the reduced mass the stretch of a bond to one of its atoms is too low, by up to about half where that atom is much the lighter. The layer is held still too, so the stretch of a heavy atom's bond to one of its light atoms can be several times too low. The layer's copies are spectators, and whatever the equation names is added to them. Every structure has that same count, which stay whole on the slab but are arranged anew, and its energy is taken against the layer alone, as its own search arranged it, which needn't be the lowest way. What is added can squeeze the spectators into the rest of a small cell, which can cost more than on a wide face at this coverage. Only a metal atom that is added, bare or in a complex, may bond to spectators, and not if one of its ligands is their like. Any other bond to one counts as another species, and so as another step. Whether such a layer would form, or last at a process's temperature, isn't tested here.", "the_layer_alone_in_rev-vdW-DF2": {"copies_by_their_bonds": {"C to 3 Rh": 4}}, "known_errors": ["Against 9 binding energies of H, O and small molecules on Ru, Rh and Ir, derived from measurements, the mean absolute error was 0.33 eV (29% of the mean size) in rev-vdW-DF2, 0.49 (43%) in r²SCAN+rVV10, 0.33 (29%) in optB88-vdW and 0.29 (25%) in RPBE. In rev-vdW-DF2, all of them were too strong. RPBE's error is mostly that of NH₃ and two alkanes, which it binds too weakly or not at all. In rev-vdW-DF2, 7 differences between them of over 0.2 eV (0.61 on average) were 25% off, and 100% had the right sign. So rev-vdW-DF2 missed our pass mark (0.2 eV and 25%, with differences under 50% off and 85% right in sign). Trends between faces are barely tested. No measured case had a halogen, a precursor or a large ligand, or was on Mo or a compound.", "That check is of clean faces. Among spectators only two values were checked, water's binding among O on Ru and CO's barrier to burning among O on Rh (with 0.44 of a layer, against the measured 0.5), and the mean absolute error was 0.18 eV (20% of the mean size) in rev-vdW-DF2, 0.33 (37%) in r²SCAN+rVV10, 0.18 (21%) in optB88-vdW and 0.27 (30%) in RPBE. These are too few for a pass.", "A lower arrangement may exist. A fragment that is no step's reactant has seldom had such a start.", "Of 161 random states and tops on covered faces, a search twice as long from another seed found one lower by over 0.1 eV for 29 (18%), by 1.12 eV at most, and only a higher one for 25. It found one for 1 of the 2 that had none.", "In 14 random cases with no spin in the narrower cells, VASP's r²SCAN+rVV10 gave the saddles' heights over their two ends within 0.008 eV of this program's on average (1.0% of their mean size), and 0.04 eV at worst."], "search": "The learned potential PET-MAD relaxed 56 starts, and then 32 changes to the lowest. Some were set aside, as it bonded to a spectator (2 starts). Another learned potential relaxed the lowest again. DFT relaxed 5 of the proposed structures.", "reaction": "C2H2(g) → C2H2*", "its_energy_eV": {"covered": {"rev-vdW-DF2": -2.54, "r²SCAN+rVV10": -2.8, "optB88-vdW": -2.4, "RPBE": -1.74, "range": "1.06 eV, 45% of their mean size (0.40 eV without RPBE)", "signs": "agree"}, "clean": {"rev-vdW-DF2": -2.86, "r²SCAN+rVV10": -3.15, "optB88-vdW": -2.71, "RPBE": -2.1}}, "rise_from_the_clean_face_eV": {"rev-vdW-DF2": 0.32, "r²SCAN+rVV10": 0.35, "optB88-vdW": 0.32, "RPBE": 0.36, "range": "0.04 eV, 12% of their mean size (0.03 eV without RPBE)", "signs": "agree"}, "in_rev-vdW-DF2": {"bonded": "C to 2 Rh (×2)", "bonded_on_the_clean_face": "C to 2 Rh (×2)", "bonds_to_the_slab_Å": {"C1–Rh(s)": [2.01, 2.15], "C3–Rh(s)": [2.0, 2.17]}, "own_bonds_Å": {"C1–H2": 1.1, "C1–C3": 1.38, "C3–H4": 1.1}, "bader_charge_e": -0.22, "bader_charges_e": {"C1": -0.21, "H2": 0.09, "C3": -0.2, "H4": 0.09}, "work_function_eV": {"the_layer_alone": 5.79, "with_it": 5.38}, "wavenumbers_cm-1": "215 269 291 506 566 710 810 926 1079 1261 3025 3044", "to_the_nearest_spectators_Å": ["C3–C(l) 3.46", "C1–C(l) 3.57", "C1–C(l) 4.23"], "structure_Å": "C1 0.00 0.00 1.63; H2 -0.07 0.71 2.46; C3 0.64 -1.22 1.62; H4 1.19 -1.69 2.44; Rh(s) -1.19 0.08 0.01; Rh(s) 1.48 0.03 0.06; Rh(s) 0.11 -2.28 0.00; C(l) 2.95 -3.73 1.02; C(l) 1.50 3.18 1.01; C(l) -3.89 -1.51 0.98"}, "run_times": ["a search for a fragment's layers with the learned potential PET-MAD (78 atoms): 1,250 s on 16 vCPUs (AMD EPYC).", "anneals by molecular dynamics, and relaxations with a learned potential, and not DFT (68 atoms): 136 s on one shared H100.", "relaxations with a learned potential, and not DFT, 2 runs (68 to 72 atoms): 1 s each on one shared H100.", "rev-vdW-DF2 relaxation of a slab in our DFT code, 9 runs (68 to 72 atoms): 26 to 253 s each on 16 vCPUs (AMD EPYC, Intel Xeon).", "rev-vdW-DF2 single point on a slab in our DFT code, with a search for lower electronic states, 3 runs (68 to 72 atoms): 28 to 619 s each on 16 vCPUs (AMD EPYC, Intel Xeon).", "a search for a fragment's poses with the learned potential PET-MAD (68 atoms): 91 s on 16 vCPUs (AMD EPYC).", "a search for a fragment's poses among spectators with the learned potential PET-MAD (72 atoms): 133 s on 16 vCPUs (AMD EPYC).", "r²SCAN+rVV10 single point on a slab in our DFT code, with a search for lower electronic states, 2 runs (68 to 72 atoms): 116 to 117 s each on 16 vCPUs (AMD EPYC).", "optB88-vdW single point on a slab in our DFT code, with a search for lower electronic states, 2 runs (68 to 72 atoms): 49 to 61 s each on 16 vCPUs (AMD EPYC, Intel Xeon).", "RPBE single point on a slab in our DFT code, with a search for lower electronic states, 2 runs (68 to 72 atoms): 29 to 52 s each on 16 vCPUs (AMD EPYC).", "rev-vdW-DF2 force constants of an adsorbate by finite differences in our DFT code (72 atoms): 288 s on 16 vCPUs (AMD EPYC)."]}